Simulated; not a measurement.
{"formula": "BaSrO2", "space_group": "R-3m", "property": "Seebeck coefficient against doping and temperature", "of": {"carriers": "electrons"}, "method": {"name": "Boltzmann equation at a constant relaxation time, on r²SCAN's bands with spin–orbit coupling", "program": "The DFT code and BoltzTraP2 26.3.1"}, "notes": ["BoltzTraP2 interpolated the bands from 326 k-points that symmetry leaves distinct, and misses further points near the edges by about 1 meV.", "Each mass is that of one parabolic band with as many electrons and the same conductivity or Seebeck coefficient.", "The values without an axis are for grains of all orientations side by side.", "While one sign of carrier conducts, the coefficient depends on how the relaxation time changes with energy, and not on its length. The second set of values has scattering in proportion to the density of states, which in doped crystals missed measurements by more, nearly always falling short, and sometimes had the wrong sign.", "The highest power factor is sought among the dopings of 10¹⁷ to 10²¹ per cm³ that give the coefficient the carriers' own sign, and leave the Fermi level within 0.5 eV of the gap.", "Doping only moves the Fermi level in the static crystal's bands, which is crude at 10²¹ per cm³. Phonon drag and polarons are left out, and whether the crystal can be so doped or so heated isn't calculated.", "The remaining notes are on the crystal's structure and ground state.", "The gap in r²SCAN is typically 20 to 30% too narrow, by our tests."], "caution": "Some of these results are doubtful; see the notes after them.", "structure": {"cell": {"a": 3.775, "c": 18.621}, "sites": [["Ba", "3a", 0, 0, 0], ["Sr", "3b", 0, 0, 0.5], ["O", "6c", 0, 0, 0.2448]], "relaxed_in": "r²SCAN", "starting_structure": "a calculated one from the Materials Project"}, "values": {"net_doping_per_cm3": [1e+18, 1e+19, 1e+20, 1e+21], "seebeck_coefficient_microvolt_per_K": {"300 K": [-519, -323, -143, -37], "600 K": [-609, -412, -220, -72], "900 K": [-662, -464, -270, -103]}, "seebeck_coefficient_with_scattering_by_density_of_states_microvolt_per_K": {"300 K": [-471, -276, -108, -23], "600 K": [-563, -366, -178, -47], "900 K": [-615, -417, -225, -71]}, "seebeck_coefficient_by_axis_microvolt_per_K": {"a": {"300 K": [-520, -323, -143, -37], "600 K": [-610, -412, -220, -73], "900 K": [-663, -465, -270, -104]}, "c": {"300 K": [-519, -323, -142, -36], "600 K": [-608, -411, -219, -71], "900 K": [-661, -463, -268, -101]}}, "conductivity_over_relaxation_time_1e18_per_ohm_m_s": {"300 K": [0.053, 0.53, 5.3, 51], "600 K": [0.053, 0.53, 5.2, 50], "900 K": [0.052, 0.52, 5.2, 50]}, "conductivity_over_relaxation_time_by_axis_1e18_per_ohm_m_s": {"a": {"300 K": [0.055, 0.55, 5.5, 53], "600 K": [0.054, 0.54, 5.4, 52], "900 K": [0.054, 0.54, 5.4, 52]}, "c": {"300 K": [0.05, 0.5, 5.0, 47], "600 K": [0.049, 0.49, 4.9, 46], "900 K": [0.048, 0.48, 4.8, 46]}}, "fermi_level_above_the_conduction_band_bottom_eV": {"300 K": [-0.09, -0.03, 0.05, 0.29], "600 K": [-0.24, -0.12, 0.02, 0.28], "900 K": [-0.4, -0.22, -0.03, 0.27]}, "conductivity_mass_in_electron_masses": {"300 K": [0.53, 0.53, 0.53, 0.56], "600 K": [0.54, 0.54, 0.54, 0.56], "900 K": [0.54, 0.54, 0.55, 0.56]}, "seebeck_mass_in_electron_masses": {"300 K": [1.2, 1.2, 1.2, 1.2], "600 K": [1.2, 1.2, 1.2, 1.2], "900 K": [1.2, 1.2, 1.2, 1.2]}, "highest_power_factor_over_relaxation_time_1e10_W_per_m_K2_s": {"300 K": 11, "600 K": 30, "900 K": 55}, "doping_at_that_power_factor_per_cm3": {"300 K": 1e+20, "600 K": 3e+20, "900 K": 6e+20}, "seebeck_coefficient_at_that_power_factor_microvolt_per_K": {"300 K": -133, "600 K": -133, "900 K": -133}, "gap_of_these_bands_eV": 2.98}, "ground_state": {"method": "r²SCAN", "program": "dft", "energy_above_hull_meV_per_atom": 23, "magnetic_order": "none"}, "notes_on_the_results": {"notes": ["The bands have a gap of 2.98 eV, against a gap of 3.03 eV without spin–orbit coupling.", "Within 0.3 eV of their bottom, the conduction bands have minima at the zone-boundary point k = (0, 0.5, 1) (3 valleys). Here k is in the reciprocal axes of the conventional cell. Valleys with a barrier of under 15 meV between them count as one.", "The remaining notes are on the crystal's structure and ground state.", "Learned potentials relaxed some other structures of this formula and put them higher, and DFT didn't calculate them, so one may still be lower."], "on_the_method": {"known_error": "In our only tests with gaps over 1 eV in r²SCAN, on three oxides and TiCoSb, whose gaps reach 2.2 eV, it fell short of all 14 measured coefficients, typically by a third."}}, "run_times": {"this_property": ["r²SCAN+SOC single point with band energies, 2 runs (4 atoms, 108 k-points): 15 s (bands at 58 k-points) and 16 s (bands at 74 k-points) on 4 vCPUs (AMD EPYC).", "r²SCAN+SOC single point with band energies (4 atoms, 108 k-points, bands at 222 k-points): 11 s on 16 vCPUs (AMD EPYC).", "BoltzTraP2, band interpolation and Boltzmann transport (4 atoms, 6 bands, 326 irreducible k-points): 7 s on 4 vCPUs (AMD EPYC).", "BoltzTraP2, band interpolation and search for valleys (4 atoms, 6 bands, 326 irreducible k-points): 4 s on 4 vCPUs (AMD EPYC).", "Together these used 5.7 vCPU-minutes."]}}